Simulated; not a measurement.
{"film": "Ru", "face": "Ru(0001)", "precursor": "Ru(Me-amd)2(CO)2", "co_reactants": ["O2", "H2"], "abbreviations": {"HMe-amd": "N,N'-dimethylacetamidine, C4H10N2", "Me-amd": "N,N'-dimethylacetamidinate, C4H9N2"}, "about": "A calculated cycle of thermal atomic layer deposition (ALD), in growth on one face of the film itself, so it says nothing of nucleation on another material. Its values are calculated, and use a measurement only where they say so. The precursor and the process may never have been tried, and volatility wasn't calculated. * marks an adsorbed species, (g) a gas and (s) a solid. Formulas show which atoms are joined, and no multiple bonds.", "caveat": "In rev-vdW-DF2's tests of this slab with Cl, CO and an adatom, a finer k-mesh than the energies' moved an energy of adsorption by up to 0.01 eV (0.5%), a wider cell (where the site was the same) by 0.01 eV (0.6%), and more held layers by 0.07 eV (3.3%), where the percentages are of those energies' mean size.", "series": ["Thermal ALD on Ru(0001) with O2 and then H2, in which the metal's precursor changes", "Thermal ALD on Ru(0001) from Ru(Me-amd)2(CO)2, in which the co-reactant changes", "Thermal ALD from Ru(Me-amd)2(CO)2 and O2 and then H2, in which the film or its face changes"], "conditions": "Ru(Me-amd)2(CO)2 at 10 Pa for 2 s, then O2 at 100 Pa for 10 s, then H2 at 100 Pa for 10 s, each followed by 5 s in vacuum.", "method": {"slab": "The slab was cut from the crystal at rev-vdW-DF2's lattice (a = 2.711, c = 4.276 Å), and is 6.4 Å thick, with its lowest 50% of atoms held.", "dft": "Plane-wave PAW DFT in our DFT code. Each adsorbed fragment and each step was calculated alone on a slab about 11 to 14 Å wide. Learned potentials proposed poses and paths, and rev-vdW-DF2 gave the structures and the adsorbates' harmonic vibrations. r²SCAN+rVV10, optB88-vdW and RPBE are single points on those. optB88-vdW is close kin to rev-vdW-DF2, so their agreement shows little. RPBE has no dispersion, and can leave a molecule unbound on those structures, which acts as a false barrier to its landing, so its kinetics means little for bulky precursors.", "network": "The steps were listed by rule: the loss of each ligand, the scissions of small fragments, chosen transfers of H and of ligands, and the ways to volatile products. A step outside that list may be faster. A metal complex or silane that any of our cycles doses is taken only in the pose in which it lands, even where a step makes it on the face. Some have a form that is lower by 0.2 to about 2 eV, so such a step can be far too slow. A larger ligand breaks down only by the one or two routes that a rough search with the learned potential PET-MAD found easiest, and takes H in one order. That choice matters: for one Ru precursor, adding other cycles' carbon fragments cut the growth 7 to 600 times, and the precursor's own deposition thousands of times.", "rates": "Harmonic transition-state theory, on the adsorbates' own modes less a saddle's lowest, with those under 50 cm⁻¹ raised to that, and ideal gases with their full entropy. There's no tunnelling, and equivalent paths count once. Diffusion and a molecule's landing in its adsorbed state are assumed to have no barrier. An atom joins or leaves a solid, with no barrier, as a bare adatom. On a flat face a lone one usually lies well above the solid, so the last ligand may leave more easily at a real step or island. A metal atom can also do so with one of the face's O, as at a kink, and in a further run with one halogen. Either can give etching, which may or may not be real. Where DFT's layers of a compound film's own elements, or of Al or Zn, gather into islands, atoms also pass straight between those and the solids, which can speed etching as well as growth, though a step's values are a lone adatom's. Other atoms first have to leave theirs.", "simulation": "Our own mean-field rate equations, with 15 sites a nm² and nothing fitted to measurements, ran from the clean face for up to 100 cycles. Residues can go on building up for thousands, so even a growth that isn't marked as still changing may later fall, or stop. By-products never return, one with a metal, Si or B but no C or H leaves no faster than its vapour pressure in that functional allows (where it isn't also a reactant, and the calculated solids and 100 Pa of O2 can make it up; RPBE's is often many powers of ten above the others', and can give false etching), and the face keeps its structure. In a cycle, residues stay on top and block the face, and a solid that their chemical potentials favour is only noted. The precursor was also run by itself, on the steps that all its cycles on this face share, and once more with its metal's carbides, nitrides, oxides and phosphides free to grow and one atomic layer of the film within reach. Any carbon of its own can also become graphite, with no barrier, in a third such run, and in no other. In those three its own O, and its N except on a nitride, are crowded as its other fragments are. No other solid has a surface of its own, so the model can miss the growth of an oxide that ends a real window. The cycles ended sooner only where they repeated exactly, or were very slow to integrate. Any others are marked as still changing if their deposit varied by over 5% plus 0.005 atoms a nm² in the last 30, unless they swing. A swing's mean can depend on the time steps. Bare foreign adatoms that are under 1e-20 a site name no solid, unless the face also holds islands of them, or bare carbon chains.", "crowding": "A fragment's binding weakens as in DFT's layers of it, or of one with the same two or more atoms other than H, and steeply beyond the densest, which a small cell can make too sharp for a large ligand. Any other, and NH3, is raised by the layer's spreading pressure times its van der Waals footprint, and if it's volatile by at most its binding. Any attraction in DFT's layers is left out, unless single atoms gather into islands. A gas with a calculated vapour pressure counts as volatile above 1e-4 Pa, a sharp switch that can itself start or stop the growth. Only this cycle's own layers lend their curves, so another cycle on this face may crowd the same fragment differently. A molecule that may lie on top of the layer takes almost no room, so one that evaporates slowly can pile up past a layer. A metal complex's saddle is raised as its reactants are, and any other by the mean of its two sides. There are no hydrogen bonds between unlike species, so NH3 and H2O are hindered too much. In 5678 of our rev-vdW-DF2 calculations of a fragment or a saddle in a layer of another, made after this rule was chosen, the mean rise was 0.52 eV, and 0.80 eV by this rule, whose mean error was 0.50 eV (77% of the rises' mean size). 40% of those layers were of O, CO, Cl or F, and 75% on pure metals. A full layer can jam, since a step's products need their whole size in it, which can give a false lack of growth. Growth can be very sensitive to those sizes: making one residue 7% smaller cut one cycle's a hundredfold, and giving fragments that differ only in H their own sizes, in place of one, moved some onsets by over 200 K, in several functionals alike. The model also assumes that H crowds only H, that bare metal atoms crowd only each other, that a co-reactant's own O, N, halogen, Si, B, Al or Zn species crowd only each other (but for O beside a halide or oxide precursor), and that all the rest crowd each other. In DFT's layers those groups do crowd each other. The assumption stands in for a real layer's defects and for reactions on top of it, so the groups' amounts can add up to more than a real face holds. One further run has a single group. Where a layer was calculated in two cells, and its lone fragment binds more strongly in the wider one than in the narrower, that gain counts as part of the crowding here, also for the fragments that take its curve, and so isn't in the printed steps."}, "checks_against_measurements": ["This model missed our pass mark against published processes (70% of each outcome right, and temperatures within 50 K, better than guessing their median and 75% in order). So did an earlier version, whose cases guided its changes. It ran at its own doses, on flat faces, and is fitted to no case, but wasn't built blind to any. Growth counted, self-limited or not, at any temperature that the paper tried, unless one foreign solid stayed favoured. The figures are rev-vdW-DF2's. Its new cases are too few for a pass. Of 6 processes that grew the metal, it grew it in 3, but all of those are just old cases with one more dose. In 6 that grew an oxide or a nitride, it grew no metal, but nothing else either. For 7 precursors, its temperatures of decomposition were a mean 219 K from the published ones (42% of the absolute temperature; +162 K with its sign), or 120 K (23%; +40 K) if their carbon can become graphite, against 85 K for guessing their median. Many of the published ones are only upper bounds, and one is disputed. On the old cases, which are no test of the changes, it grew the metal in 19 of the 24 that did (RPBE in 4, and rev-vdW-DF2 in 2 if every adsorbate crowds every other), and wrongly in 3 of the 11 that didn't. It was off by 78 K (16%; +58 K) in 18 lowest reported temperatures of growth, against 47 K for guessing, and by 267 K (50%; +255 K) in 8 of decomposition, or 126 K (24%; +37 K) with graphite, against 86 K. Temperatures outside 50 to 650 °C count as those ends, and without graphite 9 of the 15 precursors didn't decompose below 650 °C. Most of the processes that grew the metal burn the ligands of Ru, Rh or Ir, and none confirms the model's growth from a chloride, or of a silicide or an aluminide.", "Against the tabulated enthalpies of 26 whole reactions of 12 precursors (halides, carbonyls and RuO₄), for each molecule of precursor, the mean absolute error was 1.57 eV (47% of the mean size) in rev-vdW-DF2, 1.59 (47%) in r²SCAN+rVV10, 1.94 (57%) in optB88-vdW and 1.76 (52%) in RPBE. Every one was too far uphill in every method, so the methods' spread doesn't show this error. VASP repeated three of them in all but RPBE, and was a further 0.05 to 0.36 eV uphill (2% to 13% of the error). In rev-vdW-DF2, 93 differences between them of over 0.3 eV (5.1 on average) were 15% off, and 95% had the right sign. So rev-vdW-DF2 missed our pass mark (0.5 eV and 15%). For 3 that burn two precursors' ligands, the mean absolute error was 5.53 eV (8.9% of the mean size) in rev-vdW-DF2, 4.46 (7.1%) in r²SCAN+rVV10, 5.67 (9.1%) in optB88-vdW and 4.88 (7.8%) in RPBE. So rev-vdW-DF2 missed our pass mark (the same).", "Against 15 barriers of small molecules on Ru, Rh, Ir and NiAl, derived from measurements (three are those of functionals that match molecular beams, one of them RPBE), the mean absolute error was 0.41 eV (46% of the mean size) in rev-vdW-DF2, 0.50 (55%) in r²SCAN+rVV10, 0.35 (39%) in optB88-vdW and 0.16 (18%) in RPBE. On average rev-vdW-DF2 put the 7 from the gas 0.56 eV (77%) too low, the 5 splittings on the surface 0.29 eV (31%) too low and the 3 recombinations 0.28 eV (22%) too high. In rev-vdW-DF2, 29 differences between them of over 0.2 eV (0.87 on average) were 58% off, and 86% had the right sign. So rev-vdW-DF2 missed our pass mark (0.2 eV and 25%, with differences under 50% off and 85% right in sign). RPBE met it. Trends between faces are barely tested. No measured case had a halogen, a precursor or a large ligand, or was on Mo or a silicide.", "Against 9 binding energies of H, O and small molecules on Ru, Rh and Ir, derived from measurements, the mean absolute error was 0.33 eV (29% of the mean size) in rev-vdW-DF2, 0.49 (43%) in r²SCAN+rVV10, 0.33 (29%) in optB88-vdW and 0.29 (25%) in RPBE. In rev-vdW-DF2, all of them were too strong. RPBE's error is mostly that of NH₃ and two alkanes, which it binds too weakly or not at all. In rev-vdW-DF2, 7 differences between them of over 0.2 eV (0.61 on average) were 25% off, and 100% had the right sign. So rev-vdW-DF2 missed our pass mark (0.2 eV and 25%, with differences under 50% off and 85% right in sign). Trends between faces are barely tested. No measured case had a halogen, a precursor or a large ligand, or was on Mo or a compound."], "this_network": {"fragments": 98, "steps": {"with a saddle": 184, "with no saddle on their lowest proposed path": 4, "with an estimated top": 1}, "layers": 17}, "how_steps_are_given": "Each functional's list is the reaction energy and the barrier (electronic, in eV), and log10 of the rate constant per second at 200, 300 and 400 °C. All are for the bare face, and count from reactants that lie apart, so crowding changes them. A rate is the constant times each reactant's coverage, and a landing's is for one site at its dose's pressure. The bonds and the prefactor are rev-vdW-DF2's, and the prefactor goes with the electronic barrier at 300 °C. The lists of fastest steps rank only scissions, chosen transfers and desorption, and not additions or most other reverse steps, which may be faster.", "cycle": {"simulation": "rev-vdW-DF2's at 300 °C", "outcome": "self-limited growth", "its last cycle's balance for each Ru atom, to two figures, without traces but with side reactions, which an endless supply of gas can make huge": "Ru(Me-amd)2(CO)2(g) + 5.9 O2(g) → Ru(s) + 4 CO2(g) + 4 HCN(g) + 2 CO(g) + 3.2 H2(g) + 3.8 H2O(g)", "route": "One closed route along that cycle's net flows, for one unit of Ru. Others run beside it, so its net reaction needn't be the balance. On balance this route takes up no H2.", "net": {"reaction": "Ru(Me-amd)2(CO)2(g) + 4 O2(g) → Ru(s) + 4 CO2(g) + 4 HCN(g) + 2 CO(g) + 7 H2(g)", "electronic energy, and free energy at 200, 300 and 400 °C with each gas at 1 bar, in eV": {"rev-vdW-DF2": [-6.27, -15.61, -17.2, -18.79], "r²SCAN+rVV10": [-5.01, -14.36, -15.94, -17.54], "optB88-vdW": [-6.62, -15.96, -17.55, -19.14], "RPBE": [-7.82, -17.16, -18.74, -20.34]}, "agreement": "The functionals agree on the sign at 300 °C, where they differ by up to 2.80 eV, or 16% of its mean size.", "by_other_methods": {"about": "Enthalpy at 298 K, partly from measurement. The gases and the solid's free atoms are in each method, in Gaussians, with rev-vdW-DF2's vibrations. The atoms condense by their elements' measured enthalpies of sublimation (CRC Handbook, 2000), and a compound forms from its elements in rev-vdW-DF2. It has no spin–orbit coupling, whose lowering of a heavy atom would put deposition further downhill. No rate or simulation uses it. Against the tabulated enthalpies of 12 reductions of gaseous halides and oxides by H₂, the mean absolute error was 0.46 eV (20% of the mean size) in ωB97M-V, 0.55 (23%) in ωB97M(2) and 0.35 (15%) in CCSD(T). So ωB97M-V missed our pass mark (0.5 eV and 15%). On the 26 reactions by which the slabs' methods were checked, the mean absolute error was 0.72 eV (21% of the mean size) in ωB97M-V, 0.85 (25%) in ωB97M(2) and 0.32 (9.4%) in CCSD(T). On the 3 that burn ligands, the mean absolute error was 1.68 eV (2.7% of the mean size) in ωB97M-V, 1.68 (2.7%) in ωB97M(2) and 0.32 (2.1%) in CCSD(T) (on the 1 that gave a value). No scored case had Rh or Ir.", "enthalpy_at_25_°C_eV": {"CCSD(T)": -10.31, "ωB97M-V": -9.86, "ωB97M(2)": -9.57}}}, "doses": [{"dose": "Ru(Me-amd)2(CO)2", "sum": "Ru(Me-amd)2(CO)2(g) → Ru(s) + 4 HCN(g) + 2 CO(g) + 7 H2(g) + 2 C2*", "steps": [{"step": "Ru(Me-amd)2(CO)2(g) → Ru(Me-amd)2(CO)2*", "rev-vdW-DF2": [-4.72, 0.0, 3.6, 3.6, 3.6], "r²SCAN+rVV10": [-5.53, 0.0, 3.6, 3.6, 3.6], "optB88-vdW": [-4.61, 0.0, 3.6, 3.6, 3.6], "RPBE": [-0.78, 0.0, 0.0, -1.4, -2.3]}, {"step": "Ru(Me-amd)2(CO)2* → Ru(Me-amd)(CO)2* + Me-amd*", "note": "Its top is the highest of several saddles.", "rev-vdW-DF2": [-0.67, 0.33, 10.3, 10.9, 11.4], "r²SCAN+rVV10": [-0.61, 0.4, 9.6, 10.3, 10.9], "optB88-vdW": [-0.58, 0.22, 11.4, 11.9, 12.2], "RPBE": [-0.78, 0.0, 13.0, 13.1, 13.1], "bonds_at_the_saddle": "Ru–N 2.71 Å", "log10_prefactor": 13.8}, {"step": "Ru(Me-amd)(CO)2* → Ru(Me-amd)(CO)* + CO*", "rev-vdW-DF2": [0.04, 0.51, 7.8, 8.8, 9.5], "r²SCAN+rVV10": [0.01, 0.49, 8.0, 9.0, 9.6], "optB88-vdW": [-0.08, 0.45, 8.4, 9.3, 9.9], "RPBE": [-0.53, 0.31, 9.9, 10.5, 10.9], "bonds_at_the_saddle": "Ru–O 2.88 Å", "log10_prefactor": 13.2}, {"step": "Ru(Me-amd)(CO)* → Ru(CO)* + Me-amd*", "rev-vdW-DF2": [0.25, 0.49, 8.0, 8.9, 9.6], "r²SCAN+rVV10": [0.22, 0.5, 7.9, 8.8, 9.4], "optB88-vdW": [0.31, 0.5, 8.0, 8.9, 9.5], "RPBE": [0.23, 0.44, 8.6, 9.4, 9.9], "bonds_at_the_saddle": "Ru–N 3.60 Å", "log10_prefactor": 13.2}, {"step": "Me-amd* → CH3NC(CH3)NCH2* + H*", "times": "2", "rev-vdW-DF2": [-0.42, 0.44, 10.0, 10.6, 11.1], "r²SCAN+rVV10": [-0.42, 0.48, 9.7, 10.3, 10.8], "optB88-vdW": [-0.33, 0.54, 9.0, 9.8, 10.4], "RPBE": [-0.32, 0.51, 9.3, 10.0, 10.5], "bonds_at_the_saddle": "C–H 1.50 Å", "log10_prefactor": 14.5}, {"step": "CH3NC(CH3)NCH2* → CH3NC(CH3)NCH* + H*", "times": "2", "rev-vdW-DF2": [-0.17, 0.47, 9.4, 10.0, 10.5], "r²SCAN+rVV10": [-0.23, 0.43, 9.7, 10.3, 10.8], "optB88-vdW": [-0.07, 0.56, 8.4, 9.2, 9.8], "RPBE": [-0.11, 0.51, 8.9, 9.7, 10.2], "bonds_at_the_saddle": "C–H 1.53 Å", "log10_prefactor": 14.1}, {"step": "CH3NC(CH3)NCH* → CH3NC(CH3)NC* + H*", "times": "2", "rev-vdW-DF2": [-0.12, 0.59, 8.0, 8.8, 9.5], "r²SCAN+rVV10": [-0.23, 0.51, 8.7, 9.5, 10.0], "optB88-vdW": [-0.08, 0.63, 7.4, 8.4, 9.1], "RPBE": [-0.24, 0.55, 8.4, 9.2, 9.7], "bonds_at_the_saddle": "C–H 1.45 Å", "log10_prefactor": 14.0}, {"step": "CH3NC(CH3)NC* → CH2NC(CH3)NC* + H*", "times": "2", "rev-vdW-DF2": [-0.36, 0.4, 10.1, 10.6, 10.9], "r²SCAN+rVV10": [-0.37, 0.43, 9.8, 10.3, 10.7], "optB88-vdW": [-0.26, 0.5, 9.0, 9.7, 10.2], "RPBE": [-0.19, 0.55, 8.5, 9.3, 9.8], "bonds_at_the_saddle": "C–H 1.55 Å", "log10_prefactor": 14.1}, {"step": "CH2NC(CH3)NC* → CHNC(CH3)NC* + H*", "times": "2", "rev-vdW-DF2": [-0.36, 0.27, 11.5, 11.8, 12.0], "r²SCAN+rVV10": [-0.37, 0.27, 11.5, 11.8, 12.0], "optB88-vdW": [-0.26, 0.36, 10.5, 10.9, 11.3], "RPBE": [-0.25, 0.36, 10.5, 11.0, 11.3], "bonds_at_the_saddle": "C–H 1.59 Å", "log10_prefactor": 14.1}, {"step": "CHNC(CH3)NC* → CNC(CH3)NC* + H*", "times": "2", "rev-vdW-DF2": [-0.25, 0.38, 10.2, 10.7, 11.0], "r²SCAN+rVV10": [-0.33, 0.17, 12.4, 12.5, 12.6], "optB88-vdW": [-0.22, 0.47, 9.2, 9.8, 10.3], "RPBE": [-0.37, 0.57, 8.1, 8.9, 9.6], "bonds_at_the_saddle": "C–H 1.50 Å", "log10_prefactor": 14.0}, {"step": "CNC(CH3)NC* → CNC(CH2)NC* + H*", "times": "2", "rev-vdW-DF2": [0.04, 0.83, 4.1, 5.4, 6.3], "r²SCAN+rVV10": [-0.16, 0.68, 5.8, 6.7, 7.5], "optB88-vdW": [0.24, 1.04, 2.0, 3.6, 4.8], "RPBE": [0.69, 1.44, -2.3, 0.1, 1.8], "bonds_at_the_saddle": "C–H 1.53 Å", "log10_prefactor": 12.7}, {"step": "CNC(CH2)NC* → CH2CNC* + CN*", "times": "2", "rev-vdW-DF2": [0.17, 1.08, 2.7, 4.6, 6.0], "r²SCAN+rVV10": [0.11, 1.14, 2.1, 4.1, 5.6], "optB88-vdW": [0.14, 1.07, 2.8, 4.7, 6.1], "RPBE": [0.07, 1.06, 2.9, 4.8, 6.2], "bonds_at_the_saddle": "N–C 2.01 Å", "log10_prefactor": 14.1}, {"step": "CH2CNC* → CH2C* + CN*", "times": "2", "rev-vdW-DF2": [-0.73, 0.45, 9.0, 9.8, 10.4], "r²SCAN+rVV10": [-0.88, 0.46, 8.9, 9.7, 10.3], "optB88-vdW": [-0.78, 0.44, 9.1, 9.9, 10.4], "RPBE": [-0.82, 0.43, 9.2, 10.0, 10.5], "bonds_at_the_saddle": "N–C 1.83 Å", "log10_prefactor": 13.8}, {"step": "Ru(CO)* → Ru* + CO*", "rev-vdW-DF2": [-0.19, 0.27, 10.0, 10.5, 10.9], "r²SCAN+rVV10": [-0.21, 0.27, 9.9, 10.5, 10.8], "optB88-vdW": [-0.22, 0.26, 10.1, 10.5, 10.9], "RPBE": [-0.22, 0.31, 9.6, 10.2, 10.6], "bonds_at_the_saddle": "Ru–C 2.84 Å", "log10_prefactor": 12.9}, {"step": "CH2C* → CHC* + H*", "times": "2", "rev-vdW-DF2": [-0.1, 0.81, 6.2, 7.5, 8.4], "r²SCAN+rVV10": [-0.18, 0.77, 6.6, 7.8, 8.7], "optB88-vdW": [0.03, 0.94, 4.8, 6.3, 7.4], "RPBE": [0.05, 0.93, 4.9, 6.4, 7.4], "bonds_at_the_saddle": "C–H 1.48 Å", "log10_prefactor": 14.6}, {"step": "CHC* → C2* + H*", "times": "2", "rev-vdW-DF2": [0.48, 1.31, 0.7, 2.9, 4.5], "r²SCAN+rVV10": [0.42, 1.31, 0.7, 2.9, 4.5], "optB88-vdW": [0.52, 1.35, 0.3, 2.6, 4.2], "RPBE": [0.55, 1.37, 0.0, 2.4, 4.0], "bonds_at_the_saddle": "C–H 1.60 Å", "log10_prefactor": 14.4}, {"step": "CN* + H* → HCN*", "times": "4", "rev-vdW-DF2": [0.1, 0.85, 4.3, 5.9, 7.0], "r²SCAN+rVV10": [0.2, 0.9, 3.7, 5.4, 6.6], "optB88-vdW": [0.11, 0.86, 4.2, 5.8, 6.9], "RPBE": [0.16, 0.84, 4.4, 6.0, 7.1], "bonds_at_the_saddle": "C–H 1.47 Å", "log10_prefactor": 13.4}, {"step": "HCN* → HCN(g)", "times": "4", "rev-vdW-DF2": [2.05, 2.05, -4.6, -0.9, 1.7], "r²SCAN+rVV10": [2.3, 2.3, -7.3, -3.1, -0.2], "optB88-vdW": [1.86, 1.86, -2.7, 0.7, 3.1], "RPBE": [1.21, 1.21, 4.3, 6.4, 8.0], "log10_prefactor": 17.1}, {"step": "CO* → CO(g)", "times": "2", "rev-vdW-DF2": [2.03, 2.03, -5.3, -1.7, 0.8], "r²SCAN+rVV10": [2.22, 2.22, -7.3, -3.4, -0.6], "optB88-vdW": [1.99, 1.99, -4.8, -1.3, 1.1], "RPBE": [1.65, 1.65, -1.2, 1.7, 3.7], "log10_prefactor": 16.2}, {"step": "2 H* → H2*, with no saddle by assumption", "times": "7", "note": "Many starts of H2* fell apart as they relaxed on the learned potential PET-MAD, so the simulation lets it split and rejoin with no saddle, beside any path that has one. DFT didn't test that.", "reaction_energy_eV": {"rev-vdW-DF2": 0.71, "r²SCAN+rVV10": 0.77, "optB88-vdW": 0.67, "RPBE": 0.66}}, {"step": "H2* → H2(g)", "times": "7", "rev-vdW-DF2": [0.52, 0.52, 9.1, 9.9, 10.5], "r²SCAN+rVV10": [0.69, 0.69, 7.3, 8.5, 9.3], "optB88-vdW": [0.44, 0.44, 9.9, 10.6, 11.1], "RPBE": [0.28, 0.28, 11.6, 12.0, 12.3], "log10_prefactor": 14.5}, {"step": "Ru* → Ru(s)", "reaction_energy_eV": {"rev-vdW-DF2": -1.34, "r²SCAN+rVV10": -1.37, "optB88-vdW": -1.26, "RPBE": -1.24}}]}, {"dose": "O2", "sum": "4 O2(g) + 2 C2* → 4 CO2(g)", "steps": [{"step": "O2(g) → O2*", "times": "4", "rev-vdW-DF2": [-1.0, 0.0, 5.2, 5.1, 5.1], "r²SCAN+rVV10": [-0.82, 0.0, 5.2, 5.1, 5.1], "optB88-vdW": [-1.02, 0.0, 5.2, 5.1, 5.1], "RPBE": [-0.36, 0.0, 5.2, 5.0, 4.7]}, {"step": "O2* → 2 O*, with no saddle by assumption", "times": "4", "note": "Many starts of O2* fell apart as they relaxed on the learned potential PET-MAD, so the simulation lets it split and rejoin with no saddle, beside any path that has one. DFT didn't test that.", "reaction_energy_eV": {"rev-vdW-DF2": -5.12, "r²SCAN+rVV10": -5.59, "optB88-vdW": -5.11, "RPBE": -4.73}}, {"step": "C2* + O* → CCO*", "times": "2", "rev-vdW-DF2": [0.15, 2.1, -9.1, -5.2, -2.5], "r²SCAN+rVV10": [0.38, 2.34, -11.6, -7.3, -4.2], "optB88-vdW": [0.06, 2.11, -9.2, -5.3, -2.5], "RPBE": [-0.3, 2.02, -8.3, -4.5, -1.9], "bonds_at_the_saddle": "C–O 1.78 Å", "log10_prefactor": 13.3}, {"step": "CCO* → CO* + C*", "times": "2", "rev-vdW-DF2": [-0.63, 0.38, 9.0, 9.6, 10.0], "r²SCAN+rVV10": [-0.81, 0.31, 9.7, 10.2, 10.6], "optB88-vdW": [-0.62, 0.43, 8.4, 9.2, 9.7], "RPBE": [-0.59, 0.44, 8.4, 9.1, 9.6], "bonds_at_the_saddle": "C–C 1.76 Å", "log10_prefactor": 13.0}, {"step": "C* + O* → CO*", "times": "2", "rev-vdW-DF2": [0.25, 2.28, -10.4, -6.1, -3.2], "r²SCAN+rVV10": [0.44, 2.51, -12.7, -8.1, -4.8], "optB88-vdW": [0.18, 2.3, -10.6, -6.3, -3.3], "RPBE": [-0.21, 2.21, -9.6, -5.5, -2.6], "bonds_at_the_saddle": "C–O 1.77 Å", "log10_prefactor": 13.9}, {"step": "CO* + O* → CO2*", "times": "4", "rev-vdW-DF2": [1.39, 1.67, -4.9, -1.8, 0.4], "r²SCAN+rVV10": [1.45, 1.85, -6.7, -3.3, -0.9], "optB88-vdW": [1.46, 1.68, -5.0, -1.9, 0.3], "RPBE": [1.5, 1.68, -4.9, -1.8, 0.3], "bonds_at_the_saddle": "O–C 1.69 Å", "log10_prefactor": 12.9}, {"step": "CO2* → CO2(g)", "times": "4", "rev-vdW-DF2": [0.5, 0.5, 10.9, 11.8, 12.4], "r²SCAN+rVV10": [0.74, 0.74, 8.3, 9.7, 10.6], "optB88-vdW": [0.45, 0.45, 11.4, 12.2, 12.8], "RPBE": [-0.37, 0.0, 13.0, 13.1, 13.1], "log10_prefactor": 16.2}]}]}, "competing_reactions": {"fastest_steps_of_each_reactant_and_ligand": {"Ru(Me-amd)2(CO)2*": [{"step": "Ru(Me-amd)2(CO)2* → Ru(Me-amd)(CO)2* + Me-amd*", "values": "as above"}, {"step": "Ru(Me-amd)2(CO)2* → Ru(Me-amd)2(CO)* + CO*", "rev-vdW-DF2": [-0.34, 0.25, 10.2, 10.6, 10.9], "r²SCAN+rVV10": [-0.25, 0.33, 9.3, 9.9, 10.3], "optB88-vdW": [-0.28, 0.25, 10.2, 10.6, 10.9], "RPBE": [-0.29, 0.36, 9.1, 9.7, 10.1], "bonds_at_the_saddle": "Ru–C 2.19 Å", "log10_prefactor": 12.8}, {"step": "Ru(Me-amd)2(CO)2* → Ru(CH3NC(CH3)NCH2)(Me-amd)(CO)2* + H*", "rev-vdW-DF2": [-0.48, 0.41, 9.9, 10.5, 10.9], "r²SCAN+rVV10": [-0.49, 0.45, 9.4, 10.1, 10.6], "optB88-vdW": [-0.4, 0.49, 9.0, 9.7, 10.3], "RPBE": [-0.42, 0.46, 9.3, 10.0, 10.5], "bonds_at_the_saddle": "C–H 1.45 Å", "log10_prefactor": 14.1}, {"step": "Ru(Me-amd)2(CO)2* → Ru(Me-amd)2(CO)2(g)", "rev-vdW-DF2": [4.72, 4.72, -25.3, -16.6, -10.4], "r²SCAN+rVV10": [5.53, 5.53, -33.9, -23.7, -16.5], "optB88-vdW": [4.61, 4.61, -24.2, -15.6, -9.6], "RPBE": [0.78, 0.78, 13.0, 13.1, 13.1], "log10_prefactor": 24.9}], "O2*": [{"step": "O2* → 2 O*", "note": "Its lowest proposed path had no saddle. Any further barrier is the height of a pose on that path over the lowest one.", "rev-vdW-DF2": [-5.12, 0.0, 13.0, 13.1, 13.1], "r²SCAN+rVV10": [-5.59, 0.0, 13.0, 13.1, 13.1], "optB88-vdW": [-5.11, 0.0, 13.0, 13.1, 13.1], "RPBE": [-4.73, 0.0, 13.0, 13.1, 13.1], "log10_prefactor": 13.1}, {"step": "O2* → O2(g)", "rev-vdW-DF2": [1.0, 1.0, 5.8, 7.5, 8.7], "r²SCAN+rVV10": [0.82, 0.82, 7.7, 9.1, 10.1], "optB88-vdW": [1.02, 1.02, 5.5, 7.3, 8.5], "RPBE": [0.36, 0.36, 12.6, 13.1, 13.1], "log10_prefactor": 16.3}], "H2*": [{"step": "H2* → 2 H*", "rev-vdW-DF2": [-0.71, 0.04, 13.0, 13.1, 13.1], "r²SCAN+rVV10": [-0.77, 0.02, 13.0, 13.1, 13.1], "optB88-vdW": [-0.67, 0.05, 13.0, 13.1, 13.1], "RPBE": [-0.66, 0.04, 13.0, 13.1, 13.1], "bonds_at_the_saddle": "H–H 1.18 Å", "log10_prefactor": 13.4}, {"step": "H2* → H2(g)", "values": "as above"}], "Me-amd*": [{"step": "Me-amd* → CH3NC(CH3)NCH2* + H*", "values": "as above"}, {"step": "Me-amd* + O* → CH3NC(CH3)NCH2* + OH*", "rev-vdW-DF2": [0.31, 1.34, 0.3, 2.5, 4.1], "r²SCAN+rVV10": [0.38, 1.42, -0.6, 1.8, 3.5], "optB88-vdW": [0.36, 1.42, -0.6, 1.8, 3.5], "RPBE": [0.35, 1.41, -0.5, 1.9, 3.6], "bonds_at_the_saddle": "C–H 1.45 Å, H–O 1.26 Å", "log10_prefactor": 14.3}], "CO*": [{"step": "CO* → CO(g)", "values": "as above"}, {"step": "CO* → C* + O*", "rev-vdW-DF2": [-0.25, 2.03, -8.7, -5.1, -2.5], "r²SCAN+rVV10": [-0.44, 2.07, -9.1, -5.4, -2.8], "optB88-vdW": [-0.18, 2.13, -9.8, -5.9, -3.2], "RPBE": [0.21, 2.42, -12.9, -8.5, -5.4], "bonds_at_the_saddle": "C–O 1.77 Å", "log10_prefactor": 12.8}]}, "the_precursor_alone": {"about": "One dose and purge of the precursor on the clean face at 400 °C, in rev-vdW-DF2's simulation.", "gases_given_off_less_taken_up_per_nm2": {"H2(g)": 21, "HCN(g)": 12, "CO(g)": 6.1, "Ru(Me-amd)2(CO)2(g)": -3.0, "C2H2(g)": 0.016}, "left_on_each_nm2": {"C2*": 5.8, "C*": 0.15, "CHC*": 0.15, "CH*": 0.098}, "one_of_its_routes": "Ru(Me-amd)2(CO)2(g) → Ru(s) + 4 HCN(g) + 2 CO(g) + 7 H2(g) + 2 C2*", "steps": [{"step": "Ru(Me-amd)2(CO)2(g) → Ru(Me-amd)2(CO)2*", "values": "as above"}, {"step": "Ru(Me-amd)2(CO)2* → Ru(Me-amd)(CO)2* + Me-amd*", "values": "as above"}, {"step": "Ru(Me-amd)(CO)2* → Ru(Me-amd)(CO)* + CO*", "values": "as above"}, {"step": "Ru(Me-amd)(CO)* → Ru(CO)* + Me-amd*", "values": "as above"}, {"step": "Me-amd* → CH3NC(CH3)NCH2* + H*", "times": "2", "values": "as above"}, {"step": "CH3NC(CH3)NCH2* → CH3NC(CH3)NCH* + H*", "times": "2", "values": "as above"}, {"step": "CH3NC(CH3)NCH* → CH3NC(CH3)NC* + H*", "times": "2", "values": "as above"}, {"step": "CH3NC(CH3)NC* → CH2NC(CH3)NC* + H*", "times": "2", "values": "as above"}, {"step": "CH2NC(CH3)NC* → CHNC(CH3)NC* + H*", "times": "2", "values": "as above"}, {"step": "CHNC(CH3)NC* → CNC(CH3)NC* + H*", "times": "2", "values": "as above"}, {"step": "CNC(CH3)NC* → CNC(CH2)NC* + H*", "times": "2", "values": "as above"}, {"step": "CNC(CH2)NC* → CH2CNC* + CN*", "times": "2", "values": "as above"}, {"step": "CH2CNC* → CH2C* + CN*", "times": "2", "values": "as above"}, {"step": "Ru(CO)* → Ru* + CO*", "values": "as above"}, {"step": "CH2C* → CHC* + H*", "times": "2", "values": "as above"}, {"step": "CHC* → C2* + H*", "times": "2", "values": "as above"}, {"step": "CN* + H* → HCN*", "times": "4", "values": "as above"}, {"step": "HCN* → HCN(g)", "times": "4", "values": "as above"}, {"step": "CO* → CO(g)", "times": "2", "values": "as above"}, {"step": "2 H* → H2*, with no saddle by assumption", "times": "7", "values": "as above"}, {"step": "H2* → H2(g)", "times": "7", "values": "as above"}, {"step": "Ru* → Ru(s)", "values": "as above"}]}, "by_thermodynamics": {"about": "Each reactant's most favourable overall reaction by itself or with the film, whatever its rate, among the calculated solids and this network's gases, by rev-vdW-DF2's free energy at 300 °C.", "Ru(Me-amd)2(CO)2": {"reaction": "Ru(Me-amd)2(CO)2(g) → Ru(s) + 9/2 C(s) + CO2(g) + 2 N2(g) + 9/2 CH4(g)", "electronic energy, and free energy at 200, 300 and 400 °C with each gas at 1 bar, in eV": {"rev-vdW-DF2": [-3.36, -7.7, -8.5, -9.28], "r²SCAN+rVV10": [-3.4, -7.74, -8.54, -9.33], "optB88-vdW": [-3.38, -7.72, -8.52, -9.3], "RPBE": [-4.24, -8.58, -9.38, -10.17]}, "agreement": "The functionals agree on the sign at 300 °C, where they differ by up to 0.88 eV, or 10% of its mean size."}, "O2": {"reaction": "Ru(s) + O2(g) → RuO2(s)", "electronic energy, and free energy at 200, 300 and 400 °C with each gas at 1 bar, in eV": {"rev-vdW-DF2": [-3.52, -2.56, -2.37, -2.18], "r²SCAN+rVV10": [-3.73, -2.77, -2.58, -2.4], "optB88-vdW": [-3.79, -2.83, -2.64, -2.45], "RPBE": [-2.5, -1.54, -1.35, -1.16]}, "agreement": "The functionals agree on the sign at 300 °C, where they differ by up to 1.29 eV, or 58% of its mean size."}, "H2": "none"}, "decomposition_in_the_gas": {"method": "Single points in Gaussian bases in our DFT code, on PBE0-D3(BJ) structures, for the single steps that a search with the learned potential OrbMol-v2 found likeliest. Saddles have transition-state theory's rates, and bonds that break without one a ceiling, from rejoining at every collision. The rates are for 10 Pa of the vapour in 100 Pa of N2, and are forward ones alone, so less is lost where the products rejoin. Surfaces, chains and routes of several steps aren't counted, and can be far faster. Against 5 measured rates of silanes' and aluminium alkyls' eliminations at high pressure, the rates were off by a mean factor of 18.1 in ωB97M-V, 19.8 in PBE0-D3(BJ) and 86.0 in r²SCAN-D4. As free-energy barriers, in ωB97M-V, 8 differences between them of over 0.2 eV (0.68 on average) were 29% off, and 100% had the right sign. So ωB97M-V missed our pass mark (tenfold, with differences under 50% off and 85% right in sign). No transition metal's rate was checked, nor the slowing at low pressure. These rates aren't in the simulation.", "Ru(Me-amd)2(CO)2": {"fastest_at_400_°C": "Ru(Me-amd)2(CO)2 → Ru(Me-amd)2(CO) + CO", "log10 of a ceiling on the calculated channels' forward rate per second at 200, 300 and 400 °C": {"ωB97M-V": [0.5, 3.6, 5.7], "PBE0-D3(BJ)": [-1.7, 1.6, 4.0], "r²SCAN-D4": [-1.7, 2.1, 3.8], "ωB97M(2)": [-1.5, 2.0, 4.4], "CCSD(T)": [-0.5, 2.7, 5.0]}}, "O2": {"fastest_at_400_°C": "O2 → 2 O", "log10 of a ceiling on the calculated channels' forward rate per second at 200, 300 and 400 °C": {"ωB97M-V": [-48.3, -38.7, -32.0], "PBE0-D3(BJ)": [-49.1, -39.4, -32.5], "r²SCAN-D4": [-51.4, -41.2, -34.1], "ωB97M(2)": [-47.9, -38.4, -31.7], "CCSD(T)": [-45.8, -36.6, -30.2]}}, "H2": {"fastest_at_400_°C": "H2 → 2 H", "log10 of a ceiling on the calculated channels' forward rate per second at 200, 300 and 400 °C": {"ωB97M-V": [-39.8, -31.6, -25.8], "PBE0-D3(BJ)": [-38.0, -30.1, -24.5], "r²SCAN-D4": [-39.4, -31.3, -25.6], "ωB97M(2)": [-39.8, -31.6, -25.8], "CCSD(T)": [-40.2, -31.9, -26.1]}}}}, "simulated_growth": {"about": "Simulated every 25 °C. Growth is the metal's atoms a nm² in the last cycle, and counts from 0.15. It's unlimited, as in chemical vapour deposition, if it's over 30 or if a dose of the precursor by itself still deposits over a quarter as much after 200 to 1,900 s of it, on the shared steps, which lack any traps or routes that this cycle's add. That deposit may then still be changing, by tenfold or more. What one reactant deposits otherwise is named at about that share, and etching is a net loss of the metal. Such rates assume an endless supply of gas. Self-limited growth needn't be saturated, since the cycle may clear the residues that stop a reactant by itself. A window is where growth is self-limited, the metal's share of the deposit is within 9 at.% of the film's, the precursor doesn't go on depositing with its residues, and no foreign solid is named. One is named only if it's favoured at the end of every dose (in unlimited growth, of the precursor's), among the elements and the incomplete set of compounds, nearly all binary, that were calculated. The face also has to hold over one atom a nm² of each of its foreign elements, even if only in whole ligands, so a solid may be favoured within a window too. Of several, the one that gains most for each of its atoms is named, though another may be more stable. Where the cycles swing, and no solid passes that test in all of them, one that passes it in over half of them is named. Wherever growth passed those tests as self-limited, up to five cycles were also run with the precursor's dose 100 times as long, and likewise with that of any co-reactant with Al or Zn. The precursor's part of a deposit is its metal, and that co-reactant's is all the rest. Unless that part was then under 4.5 atoms a nm², or under 7.5 times the usual growth, whole runs followed with the dose 10 and 100 times as long, and one that swings gives its mean. A rise from one length to the next is steep if each usual dose's length adds over 0.15 atoms a nm², and over a quarter of the usual growth. Growth doesn't count as self-limited where that part passes 45 atoms a nm² (80 for the precursor on a metal, with a co-reactant of Si or B, or with one of Al or Zn where the precursor alone deposits under 0.15) with or after a steep rise, even if it then levels off. Where the hundredfold dose gave under 45, but over 13.5 and over 22.5 times the usual growth, a dose 1,000 times as long was run too, which counts only if its own rise is steep. All those runs start from the clean face, which a longer dose can poison sooner, so a rise can be missed. The amounts are given up to 400 °C, and not for the further runs. All four functionals put every checked deposition from a halide, a carbonyl or RuO4 too far uphill, by about half of its enthalpy's mean size, so a lack of growth, or etching, may be false even where they agree.", "doubt": "As the precursor lands, a ligand already lets go of much of its hold on the metal, so its binding includes that, and its first barriers aren't those of the whole molecule. Whether a search finds such a form is partly chance, and can make similar precursors' binding differ by over 2 eV. The precursor's carbon has no sink in the model's main runs, so any that stays shuts the face, and limits the growth by assumption. A lack of deposition by the precursor alone, or a window's upper end, is therefore no sign that it's stable. In the other limit, if its carbon can also become graphite with no barrier, which may be too easy, the precursor alone first goes on depositing at 175 °C in rev-vdW-DF2. Only bare C atoms and chains become graphite, so any other fragments can jam the face, and delay that by over 100 K. RuO2 leaves as fast as its vapour pressure in the model allows at 500 °C in RPBE. That rate is an upper bound, and the pressure can be several powers of ten off, so any etching, onset or end of growth there is unsure. At 225 °C in r²SCAN+rVV10 the cycles don't settle, but swing, and their mean is given. Such swings need the model's uniform layer, and may not be real. Up to 400 °C the film is etched as RuO4 in only some functionals (350 to 400 °C in RPBE), so that may be their error.", "rev-vdW-DF2": {"outcomes": {"50 to 125 °C": "no growth of Ru, with solid RuO2 favoured", "150 °C": "no growth of Ru, with solid C favoured", "175 to 650 °C": "self-limited growth"}, "°C": [100, 150, 200, 250, 300, 350, 400], "Ru in a cycle": [0, 0.048, 0.57, 3.2, 3.2, 3.1, 3.4], "Ru from the precursor alone, with no sink for its carbon": [0, 0.017, 0, 0, 0, 0, 0], "Ru from the precursor alone, if its residues can form solids, and its carbon graphite, with no barrier": [0, 0.079, 0.54, 6.2, 36, 13, 52], "C left in broken ligands by its first dose": [12, 14, 12, 13, 13, 12, 12], "at_150_°C_where_the_cycles_give_no_growth": {"left_on_each_nm2": {"O*": 13, "N*": 4.6, "CNC(CH2)NC*": 0.97, "H*": 0.75}, "most_limiting_step": "CNC(CH2)NC* → CH2CNC* + CN*, in the dose and purge of O2. Its barrier on the bare face is 1.08 eV. Made ten times faster both ways, it raises the growth a few cycles later from 0.048 to 0.36, the most of 45 tried that pile up no residue. Over the last 20 of 200 more cycles the mean growth is 0.089 with that haste, and 0.054 without."}}, "r²SCAN+rVV10": {"outcomes": {"50 to 125 °C": "no growth of Ru, with solid RuO2 favoured", "150 °C": "no growth of Ru", "175 °C": "no growth of Ru, with solid C favoured", "200 °C": "no growth of Ru", "225 to 650 °C": "self-limited growth"}, "°C": [100, 150, 200, 250, 300, 350, 400], "Ru in a cycle": [0, 0.023, 0.019, 0.82, 3.2, 3.2, 3.2], "Ru from the precursor alone, with no sink for its carbon": [0, 0, 0.011, 0, 0, 0, 0], "Ru from the precursor alone, if its residues can form solids, and its carbon graphite, with no barrier": [0, 0, 0.25, 0.6, 3.6, 13, 56], "where_the_layer_swings_from_cycle_to_cycle_so_that_the_last_ones'_mean_is_given": "225 °C", "C left in broken ligands by its first dose": [12, 12, 15, 12, 13, 13, 12], "at_200_°C_where_the_cycles_give_no_growth": {"left_on_each_nm2": {"O*": 8.9, "N*": 6.3, "H*": 1.8, "NH*": 1.7}, "most_limiting_step": "NH2* + OH* → NH3* + O*, in the dose and purge of H2. Its barrier on the bare face is 0.65 eV. Made ten times faster both ways, it raises the growth a few cycles later from 0.019 to 0.11, the most of 42 tried that pile up no residue. Over the last 20 of 200 more cycles the mean growth is 0.14 with that haste, and 0.019 without."}}, "optB88-vdW": {"outcomes": {"50 to 125 °C": "no growth of Ru, with solid RuO2 favoured", "150 °C": "self-limited growth, with solid C favoured", "175 to 650 °C": "self-limited growth"}, "°C": [100, 150, 200, 250, 300, 350, 400], "Ru in a cycle": [0, 0.2, 0.62, 3.1, 3.1, 3.1, 3.4], "Ru from the precursor alone, with no sink for its carbon": [0, 0.0065, 0, 0, 0, 0, 0], "Ru from the precursor alone, if its residues can form solids, and its carbon graphite, with no barrier": [0, 0.017, 0.71, 3.5, 60, 620, 3600], "C left in broken ligands by its first dose": [12, 15, 9.5, 13, 12, 12, 12], "at_125_°C_where_the_cycles_give_no_growth": {"left_on_each_nm2": {"O*": 15, "CNC(CH3)NC*": 3.1, "CNC(CH2)NC*": 0.23, "RuO(Me-amd)*": 0.21}, "most_limiting_step": "H* + O* → OH*, in the dose and purge of H2. Its barrier on the bare face is 1.64 eV. Made ten times faster both ways, it raises the growth a few cycles later from 0.00071 to 0.0013, the most of 2 tried that pile up no residue. Over the last 20 of 200 more cycles the mean growth is 0.0012 with that haste, and 0.0007 without."}}, "RPBE": {"outcomes": {"50 to 150 °C": "no growth of Ru, with solid RuO2 favoured", "175 to 325 °C": "no growth of Ru", "350 to 650 °C": "etching"}, "°C": [100, 150, 200, 250, 300, 350, 400], "Ru in a cycle": [0, 0, 0, 0, 0, -0.17, -1.1], "Ru from the precursor alone, with no sink for its carbon": [0, 0, 0, 0, 0, 0, 0], "Ru from the precursor alone, if its residues can form solids, and its carbon graphite, with no barrier": [0, 0, 0, 0, 0, 0, 0], "C left in broken ligands by its first dose": [3.2, 3.2, 2.6, 2.3, 1.2, 0.72, 0.45], "at_325_°C_where_the_cycles_give_no_growth": {"left_on_each_nm2": {"O*": 3.6, "N*": 1.5}}}, "rev-vdW-DF2, if every adsorbate crowds every other": {"50 to 200 °C": "no growth of Ru, with solid RuO2 favoured", "225 to 275 °C": "no growth of Ru, with solid C favoured", "300 to 650 °C": "self-limited growth"}}, "one_simulated_cycle": {"about": "Cycle 3 of rev-vdW-DF2's simulation at 300 °C, on each nm². Only the largest amounts are given.", "doses": [{"dose": "Ru(Me-amd)2(CO)2", "gases_given_off_less_taken_up": {"H2(g)": 20, "HCN(g)": 13, "CO(g)": 6.5, "Ru(Me-amd)2(CO)2(g)": -3.2}, "left_after_its_purge": {"O*": 3.5, "CHC*": 2.7, "CH*": 2.6, "C2*": 2.2}}, {"dose": "O2", "gases_given_off_less_taken_up": {"O2(g)": -19, "CO2(g)": 13, "H2(g)": 2.7, "H2O(g)": 0.028}, "left_after_its_purge": {"O*": 16}}, {"dose": "H2", "gases_given_off_less_taken_up": {"H2(g)": -12, "H2O(g)": 12}, "left_after_its_purge": {"O*": 3.7}}]}, "simulated_window_up_to_400_°C": {"rev-vdW-DF2": "175 to 400 °C", "r²SCAN+rVV10": "225 to 400 °C", "optB88-vdW": "175 to 400 °C", "RPBE": "none", "agreement": "The functionals disagree on whether there is one.", "rev-vdW-DF2, if every adsorbate crowds every other": "300 to 400 °C", "what the precursor's own deposition leaves of each window if its carbon can also become graphite with no barrier": {"rev-vdW-DF2": "none", "r²SCAN+rVV10": "none", "optB88-vdW": "none"}, "caveat": "Within rev-vdW-DF2's window, a long dose of the precursor by itself favours solid C. It might go on decomposing on that solid, which the model can't show, so a real window may end far lower.", "solids_within_a_cycle": "At 300 °C rev-vdW-DF2 favours solid C after Ru(Me-amd)2(CO)2, by 1.02 eV an atom; and RuO2 after O2, by 0.68 eV an atom. The model keeps such atoms on top, for another dose to remove, so a real film may be less pure, or that solid.", "self-limited growth, without the window's other conditions": {"rev-vdW-DF2": "175 to 400 °C", "r²SCAN+rVV10": "225 to 400 °C", "optB88-vdW": "150 to 400 °C", "RPBE": "none"}}}